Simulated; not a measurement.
{"formula": "PNH3F5", "space_group": "P2_1/c", "property": "refractive index and optical absorption", "method": {"name": "r²SCAN+rVV10 by independent particles, moved to HSE06's gap, without excitons, local fields, phonons or spin–orbit coupling", "program": "dft", "known_error": "In our tests on three crystals of molecules or rare-gas atoms the refractive index was 6 to 9% too high, partly because their relaxed cells are denser than the measured ones."}, "notes": ["The onsets rest on HSE06's gap, which is too narrow in such crystals, and leave out excitons, which lower a real edge and so take back much of that error, or reverse it. In our two tests, that gap lay 0.3 and 0.4 eV above the measured edge of absorption.", "The remaining notes are on the crystal's structure and ground state.", "In a crystal of molecules, the gap in r²SCAN+rVV10 was typically 35 to 45% narrower than by G₀W₀ in our tests."], "values": {"refractive_index_at_long_wavelengths": 1.43, "electronic_permittivity": 2.05, "refractive_index_at_589_nm": 1.44, "birefringence_at_long_wavelengths": 0.005, "birefringence_at_589_nm": 0.005, "abbe_number": 130, "onset_of_direct_absorption_at_1_per_μm_eV": 10.2, "onset_above_band_gap_eV": 0.14, "onset_of_direct_absorption_at_10_per_μm_eV": 10.94, "direct_absorption_at_589_nm_per_μm": 0, "efficiency_of_an_ideal_solar_cell_0.5_μm_thick_by_direct_absorption_percent": 0.0}, "structure": {"cell": {"a": 4.699, "b": 8.947, "c": 9.428, "beta": 117.73}, "sites": [["P", "4e", 0.1417, 0.1147, 0.2487], ["N", "4e", 0.4621, 0.2294, 0.4025], ["H", "4e", 0.3381, 0.6661, 0.0322], ["H", "4e", 0.3869, 0.2274, 0.9798], ["H", "4e", 0.4737, 0.6834, 0.6466], ["F", "4e", 0.1167, 0.7303, 0.2466], ["F", "4e", 0.1332, 0.0202, 0.3918], ["F", "4e", 0.1642, 0.2176, 0.1121], ["F", "4e", 0.1383, 0.5171, 0.3851], ["F", "4e", 0.4143, 0.0057, 0.2489]], "relaxed_in": "r²SCAN+rVV10", "starting_structure": "a calculated one from the Materials Project"}, "ground_state": {"method": "r²SCAN+rVV10", "program": "dft", "energy_above_hull_meV_per_atom": 0, "magnetic_order": "none"}, "notes_on_the_results": {"notes": ["Every transition is moved up by 1.49 eV, which makes the least direct gap 10.06 eV, as in HSE06. That is also its band gap.", "The transition across r²SCAN+rVV10's least direct gap, at Γ, is weak: its Kane energy 2|p|²/m is 0.21 eV, as a mean over polarisations. That is summed over the 2 transitions within about 0.03 eV of the lowest. The first transition at that point whose mean Kane energy is 1 eV or more lies 0.11 eV higher.", "Some polarisation reaches 1 per μm at 10.17 eV, and at 10.51 eV all of them do, a spread of 0.35 eV. The first polarisation lies at 55° from a and the last at 29° from a, 84° apart.", "Up to 17 eV, the mean ε₂, smoothed by 0.1 eV, has peaks of 1.0 at 12.5 eV, 0.89 at 13.2 eV, 1.3 at 14.3 eV and 2.5 at 16.5 eV."]}, "run_times": {"this_property": ["HSE06 single point with band energies (40 atoms, 16 k-points, bands at 6 k-points): 21 s on 16 vCPUs (Intel Xeon).", "r²SCAN+rVV10 single point with independent-particle optics (40 atoms, 54 k-points, 208 bands, k·p interpolation between the k-points): 69 s on 16 vCPUs (Intel Xeon).", "r²SCAN+rVV10 single point with independent-particle optics (40 atoms, 54 k-points, 1 k-point for the optics, 81 empty bands): 29 s on 16 vCPUs (Intel Xeon).", "Together these used 32 vCPU-minutes."]}}